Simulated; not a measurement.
{"formula": "BaMnO3", "space_group": "P6_3/mmc", "property": "the optical frequencies, with the atoms that move in each", "method": {"name": "lattice dynamics at Γ, starting from the crystal as relaxed in HSE06+D3", "program": "our DFT code", "as_run": ["Our DFT code calculated the vibrations at Γ by perturbation theory in HSE06+D3, for the relaxed crystal, in its magnetic order and averaged over that order's domains. The force constants come from a coarser k-mesh than usual, on which soft polar vibrations come out too soft."], "in_general": "The harmonic frequencies at the zone centre of the primitive cell are calculated in the ground state's own method and magnetic order, for a metal or an insulator. They leave out the longitudinal shift, anharmonicity and the rest of the zone, so they can't show that a crystal is stable. Against 15 or more crystals' measurements, r²SCAN's and HSE06's highest frequency was typically 2 or 3% off, more if soft. Our DFT code gives the force constants, or VASP the forces on displaced atoms, from which our own scripts take them. The scripts impose the crystal's symmetry and the acoustic sum rule, and find the modes."}, "caution": "Some of these results are doubtful; see the notes after them.", "values": {"lowest_optical_vibration_at_Γ_in_cm⁻¹": null, "highest_vibration_at_Γ_without_the_longitudinal_shift_in_cm⁻¹": null}, "structure": {"cell": {"a": 5.641, "c": 4.783}, "sites": [["Ba", "2c", "1/3", "2/3", 0.25], ["Mn", "2a", 0, 0, 0], ["O", "6h", 0.8512, 0.7024, 0.25]], "relaxed_in": "HSE06+D3", "starting_structure": "a calculated one from the Materials Project"}, "notes_on_the_results": {"notes": ["Our DFT code calculated the vibrations at Γ by perturbation theory in HSE06+D3, for the relaxed crystal, in its magnetic order and averaged over that order's domains. The force constants come from a coarser k-mesh than usual, on which soft polar vibrations come out too soft.", "This tool's values are printed only as calculated, and are too unsure to count as results. It has a soft vibration that may be polar, which may need a finer k-mesh than is used for a cell of this size.", "Optical vibrations at Γ in cm⁻¹, each with the element that has the largest share of its kinetic energy: 29 (43% Ba), 72 (100% Ba), 119 (×2, 100% Ba), 144 (×2, 43% Ba), 150 (100% O), 258 (×2, 98% Mn), 281 (100% O), 357 (×2, 100% O), 386 (52% O), 411 (×2, 98% O), 416 (×2, 90% O), 436 (×2, 100% O), 473 (63% Mn), 562 (×2, 100% O), 589 (100% O), 635 (×2, 60% O), 678 (63% O), 699 (100% O). In a polar crystal these are the transverse frequencies.", "Each element's frequency in cm⁻¹, if one of its atoms moved in every primitive cell, all in step, with the other atoms held, as a root mean square over sites and directions: Ba 94, Mn 384 and O 459. The root mean square of all the frequencies at Γ, with the three acoustic ones as zero, is 397 cm⁻¹."]}, "run_times": {"this_calculation": ["Our DFT code, HSE06+D3 DFPT Γ-point phonons with their ground state (20 atoms, 18 k-points, spin-polarised): 27 min on 32 vCPUs (AMD EPYC)."]}}